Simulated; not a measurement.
{"formula": "Cu6OF11", "space_group": "Amm2", "property": "relaxed structure and formation energy", "method": {"name": "r²SCAN", "program": "dft", "known_error": "On oxides and halides in our tests, it missed measured formation enthalpies by 0.07 eV per atom and volumes by 1% on average. Its competing phases and elements may have used any of our builds. Put on one zero, their energies agreed within 0.13 meV per atom in nine of ten, but about one magnetic run in fifty ended in another state."}, "notes": ["DFT took every step of the relaxation. No distortion of lower symmetry was looked for, except any that an order of spins or orbitals brings, so the crystal may be unstable against one.", "The hull is built from a list of measured and predicted phases of these elements, in the same method. Most of those were relaxed by a learned potential and then loosely by DFT, which in a few left the potential's cell as it was.", "In our tests the cohesive energies of 22 transition metals missed by 0.4 eV per atom on average, and a compound carries its elements' errors in proportion.", "The states at the Fermi level are averaged over about 0.1 eV.", "A label such as Cu1 counts that element's sites, in the structure's order.", "The formation energy is relative to fcc Cu, O₂ molecules and F₂ molecules.", "Without a U, r²SCAN can turn an insulating oxide or halide with moments into a metal.", "r²SCAN can give a metal moments that are too large, or that the real one lacks, and can choose the wrong order."], "caution": "Some of these results are doubtful; see the notes after them.", "values": {"formation_energy_eV_per_atom": -1.673, "energy_above_hull_meV_per_atom": 52, "cohesive_energy_eV_per_atom": 3.67, "band_gap_eV": 0.0, "states_at_fermi_level_per_eV_per_atom": 0.13, "unenhanced_sommerfeld_coefficient_mJ_per_K2_per_mol_of_atoms": 0.31, "density_g_per_cm3": 4.79, "volume_Å3_per_atom": 11.68, "magnetic_order": "ferrimagnetic", "kind_of_order_is_decided_in_this_method": false, "net_moment_μB_per_formula_unit": 5.0, "dimensions_of_bonding": 3, "is_polar": true, "nearest_neighbours_Å": {"Cu–O": 1.86, "Cu–F": 1.91}, "neighbours": {"Cu1, Cu3, Cu5 and Cu6": "6 F (4 at 1.91 to 1.94 and 2 at 2.21 to 2.28 Å) [CuF₆ octahedron, uneven bonds, angles 81 to 99°]", "Cu2": "1 O at 1.87 Å and 5 F (4 at 1.97 and 1 at 2.11 Å) [CuOF₅ octahedron, uneven bonds, angles 84 to 95°]", "Cu4": "2 O at 1.86 Å and 4 F (2 at 1.94 and 2 at 2.31 Å) [CuO₂F₄ octahedron, uneven bonds, angles 80 to 103°]", "O": "3 Cu (2 at 1.86 and 1 at 1.87 Å)", "F1, F3, F4, F5, F6, F7 and F8": "3 Cu (2 at 1.91 to 1.97 and 1 at 2.21 to 2.31 Å, the nearest two 95 to 99° apart)", "F2": "3 Cu (2 at 1.94 and 1 at 2.11 Å)"}, "shortest_distances_of_other_pairs_Å": {"Cu–Cu": 2.91}, "lowest_mixture_of_other_formulas": [{"formula": "CuF2", "space_group": "P2_1/c", "share_of_atoms": 0.833, "formation_energy_eV_per_atom": -1.833, "structure_is_from": "the Materials Project"}, {"formula": "Cu2OF2", "space_group": "C2/c", "share_of_atoms": 0.139, "formation_energy_eV_per_atom": -1.414, "structure_is_from": "our own calculations"}, {"formula": "O2", "space_group": "C2/m", "share_of_atoms": 0.028, "formation_energy_eV_per_atom": -0.028, "structure_is_from": "the Materials Project"}], "energy_above_that_mixture_meV_per_atom": 52, "lower_form_from_a_second_start": {"space_group": "P1", "cell": {"a": 3.219, "b": 6.538, "c": 10.099, "alpha": 108.29, "beta": 91.59, "gamma": 95.09}, "sites": [["Cu", "1a", 0, 0, 0], ["Cu", "1a", 0.0042, 0.6754, 0.3534], ["Cu", "1a", 0.4711, 0.849, 0.6943], ["Cu", "1a", 0.4977, 0.5074, 0.0167], ["Cu", "1a", 0.5137, 0.1698, 0.3438], ["Cu", "1a", 0.9815, 0.342, 0.6824], ["O", "1a", 0.4898, 0.9511, 0.884], ["F", "1a", 0.0168, 0.6358, 0.684], ["F", "1a", 0.0408, 0.3045, 0.0208], ["F", "1a", 0.0545, 0.9648, 0.3456], ["F", "1a", 0.4399, 0.4118, 0.8185], ["F", "1a", 0.4518, 0.7486, 0.4942], ["F", "1a", 0.4988, 0.0683, 0.145], ["F", "1a", 0.5321, 0.2695, 0.5428], ["F", "1a", 0.5499, 0.6052, 0.2152], ["F", "1a", 0.929, 0.0506, 0.6868], ["F", "1a", 0.9531, 0.7124, 0.0126], ["F", "1a", 0.9691, 0.3802, 0.3491]]}}, "structure": {"cell": {"a": 2.907, "b": 7.068, "c": 20.461}, "sites": [["Cu", "2a", 0, 0, 0], ["Cu", "2a", 0, 0, 0.3208], ["Cu", "2a", 0, 0, 0.6572], ["Cu", "2b", 0.5, 0, 0.1728], ["Cu", "2b", 0.5, 0, 0.4864], ["Cu", "2b", 0.5, 0, 0.8281], ["O", "2a", 0, 0, 0.2294], ["F", "2a", 0, 0, 0.11], ["F", "2a", 0, 0, 0.4238], ["F", "2a", 0, 0, 0.5473], ["F", "2a", 0, 0, 0.7666], ["F", "2a", 0, 0, 0.8899], ["F", "4e", 0.5, 0.1764, 0.6567], ["F", "4e", 0.5, 0.1793, 0.9976], ["F", "4e", 0.5, 0.1867, 0.3276]], "relaxed_in": "r²SCAN", "before_relaxation": {"source": "a calculated one from the Alexandria database", "space_group": "C2", "cell": {"a": 6.812, "b": 19.646, "c": 3.1, "beta": 91.97}, "sites": [["Cu", "2a", 0, 0, 0], ["Cu", "2a", 0, 0.3229, 0], ["Cu", "2a", 0, 0.6623, 0], ["Cu", "2b", 0, 0.1501, 0.5], ["Cu", "2b", 0, 0.4928, 0.5], ["Cu", "2b", 0, 0.8316, 0.5], ["O", "2a", 0, 0.0935, 0], ["F", "2a", 0, 0.2194, 0], ["F", "2a", 0, 0.4262, 0], ["F", "2a", 0, 0.5589, 0], ["F", "2a", 0, 0.7663, 0], ["F", "2a", 0, 0.899, 0], ["F", "4c", 0.1871, 0.6618, 0.5039], ["F", "4c", 0.1939, 0.3254, 0.4993], ["F", "4c", 0.2067, 0.995, 0.4467]]}}, "notes_on_the_results": {"notes": ["The crystal's relaxation began in space group C2 with 18 atoms in the primitive cell, and ended within 0.03 Å of the higher symmetry of space group Amm2.", "Through their 6 F, Cu1, Cu3, Cu5 and Cu6 each share edges with 2 Cu, and corners with 8 Cu (Cu–F–Cu 130 to 132°). Through its 1 O and 5 F, Cu2 shares edges with 2 Cu, and corners with 8 Cu (Cu–O/F–Cu 129 to 132°). Through its 2 O and 4 F, Cu4 shares edges with 2 Cu, and corners with 8 Cu (Cu–O/F–Cu 129 to 132°).", "Started from a learned potential's guess instead, DFT relaxes the crystal into another form, with space group P1 and 11.15 Å³ per atom, which is 12 meV per atom lower. That form is ferrimagnetic, with moments of up to 0.93 μB within atomic spheres.", "Neighbours in that form: Cu1 has 4 F at 1.92 to 2.19 Å and 2 O at 1.93 and 1.98 Å [CuF₄O₂ octahedron, uneven bonds, angles 74 to 111°]. Cu2, Cu4, Cu5 and Cu6 have 6 F (4 at 1.90 to 1.91 and 2 at 2.24 to 2.31 Å) [CuF₆ octahedron, uneven bonds, angles 79 to 101°]. Cu3 has 1 O at 1.82 Å and 5 F (3 at 1.91 to 1.92 and 2 at 2.29 to 2.32 Å) [CuOF₅ octahedron, uneven bonds, angles 80 to 100°]. O has 3 Cu (1 at 1.82, 1 at 1.93 and 1 at 1.98 Å). F1, F2, F3, F5, F7, F8, F9, F10 and F11 have 3 Cu (2 at 1.90 to 1.93 and 1 at 2.26 to 2.32 Å, the nearest two 133 to 135° apart). F4 has 3 Cu (1 at 1.90, 1 at 1.91 and 1 at 2.24 Å, the nearest two 135° apart). F6 has 3 Cu (1 at 1.90, 1 at 2.06 and 1 at 2.19 Å). The shortest Cu–Cu distance is 3.22 Å.", "The other values and the later notes are of the crystal, and not of that form.", "Another structure of this formula, one from the Materials Project in space group P1, lies 14 meV per atom below the crystal. That structure has a formation energy of −1.686 eV per atom and 11.2 Å³ per atom, and is listed with 18 atoms in its primitive cell. On its own mesh of k-points, that structure's gap is 0.4 eV in r²SCAN (a full calculation may find another magnetic order, and a gap that differs by about 1 eV).", "The magnetic order is undecided, since the lowest states are too close to rank with confidence."]}, "run_times": {"relaxation_and_ground_state": ["The learned potential PET-MAD, first guess at the structure, which DFT may not use (18 atoms): 16 s on 4 vCPUs (AMD EPYC).", "r²SCAN single point, 4 runs (18 atoms): from 43 s (128 k-points, light settings) to 58 s (144 k-points, light settings) on 4 vCPUs (Intel Xeon), summing to 3.5 min.", "r²SCAN single point, 109 runs (spin-polarised): from 16 s (18 atoms, 128 k-points, light settings) to 7.1 min (36 atoms, 270 k-points) on 16 vCPUs (Intel Xeon), summing to 2.0 h.", "r²SCAN relaxation, 17 runs (spin-polarised): from 15 s (18 atoms, 72 k-points, 2 steps) to 7.2 min (36 atoms, 96 k-points, 10 steps) on 16 vCPUs (Intel Xeon), summing to 44 min.", "r²SCAN single point with band energies, 2 runs (18 atoms, 432 k-points, spin-polarised): 64 s (bands at 20 k-points) and 2.4 min (bands at 319 k-points) on 16 vCPUs (Intel Xeon).", "Together these used 45 vCPU-hours."]}}